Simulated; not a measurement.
{"film": "hydrogenated amorphous silicon carbonitride (SiCN:H) with 21% H", "gas": "H₂O", "bond": "Si–C", "reaction": "Si–C + H₂O → Si–OH + H–C", "method": "Plane-wave PAW DFT in VASP 6.6.1, at Γ, in fixed periodic cells with one molecule and no spin. The learned potential PET-MAD, with D3(BJ), proposed paths from each bond's roomiest sides, chose the bonds that DFT repeats, and chose the optimiser's steps. r²SCAN+rVV10 converged every minimum and saddle on its own forces at 400 eV, and relaxed down both sides of each saddle. Vibrations, and the energies that an outcome or a doubt quotes, are also at those settings. The other energies are single points at those structures, at 600 eV and with harder PAW datasets for most non-metals, in r²SCAN+rVV10, r²SCAN, rev-vdW-DF2 and PBE0-D3(BJ), of which the last three may prefer other structures. The top and the products were also tried as a triplet and with opposed spins, in r²SCAN+rVV10.", "cells": "The film is modelled by 5 periodic cells, with no surface, which were chosen from 12 for a low energy and a wide gap. Each was built from chosen groups, with no dangling bond, by Wooten, Winer and Weaire's bond switching on our own rough springs, at a chosen 2.35 g/cm³, so its chemistry is assumed, and a deposited film has more defects. The learned potential PET-MAD-S 1.6 then relaxed each, with or without a brief anneal, and kept whichever of 60 or more local disturbances lowered it, and r²SCAN+rVV10 relaxed it to zero stress. Relaxing them broke a few bonds in four of the five, so their gaps and their easiest reactions may be those of defects. This record uses 3 of them, with their atoms relaxed again in VASP.", "atoms_in_a_cell": {"Si": 46, "N": 32, "C": 26, "H": 28}, "check_against_measurements": "These reactions missed our check against the literature, which is thin, and covers only H₂O and H₂ at Si–O, Ge–O, Si–Si and Si–N. With zero-point energies, r²SCAN+rVV10's lowest energies of reaction were 0.5 to 1.6 eV under four measured enthalpies, in silica, a sodium silicate and amorphous silicon, with one sign right. That mean error of 1.1 eV, or 530% of their size, misses both our first mark of 35% and the looser 0.3 eV that replaced it. Looking afterwards, we found each measured value between our lowest and typical ones, so these quickly made cells' most strained bonds are probably weaker than those that such measurements see. Only two of three measured orders were right, as H₂ came out harder to free from silicon than from its nitride. Two barriers met their mark of 25% on average, which says little: H₂'s release from silicon was 36% too high, and SiO₂'s typical barrier for H₂O matched a value that a model only extrapolates from the growth of cracks.", "known_errors": "In 14 such reactions of small molecules, all four functionals put the top too low against CCSD(T), by 0.16 to 0.23 eV on average (12 to 18%). So their agreement doesn't bound the error, and a rate may be 10³ to 10⁴ times too high at 25 °C, though tunnelling would raise the true one. Their energies of reaction were 0.03 to 0.05 eV off (4 to 8%). At 26 bonds in films, none of them a sulphide or selenide, our second DFT code agreed in r²SCAN+rVV10 to about 0.01 eV (1 to 2%). So did a 2×2×2 mesh, but for In₂O₃ and silicon's Si–Si, where it was 0.05 to 0.08 eV higher (3 to 13%). The search can miss the molecule's lowest pose near a bond, which leaves a barrier too low. The rest is by the learned potential. In a cell twice as wide, tops moved by 0.05 eV on average (3%) and products by 0.08 eV (13%), mostly down. The choice of random bonds leaves a typical value unsure by about 0.2 eV (11% of a top, and 27% of an energy of reaction), and a lowest value depends on these cells' few most strained bonds. In eight cases of silicon's compounds with no metal, a search with twice the effort moved no lowest or median top or energy of reaction by over 0.07 eV (7% of their mean size).", "definitions": "The molecule H–Y splits across one of the film's bonds M–X, to give M–Y and X–H. Here M is Si, X is C, and Y is the molecule's O. Energies over the free gas include the strain of making room in a cell of fixed volume, which a surface would spare, and which can outweigh the bonds' own energies in a dense film or for a large molecule. The molecule reacts alone, inside the film. A second molecule, a surface, a charge or a radical can lower the barrier greatly. Other reactions, as where H goes to an atom that isn't bonded to M, weren't searched, and may be easier or end lower. These products too may lie lower once they have moved further apart. The top is the path's highest saddle, and the barrier counts from the lowest minimum found before it, which is usually the intact molecule near the bond or bound to M. Its way through the film to that minimum isn't included, and may be the slower step. The potential also proposed other forms of the molecule and of the products near the path's two ends, and the ways between those and the path weren't followed. The energy of reaction is that of the products' lowest form found. Where the film relaxed lower once the gas was taken away, energies count from that. Rates are for one bond, by harmonic transition-state theory, with no tunnelling or back reaction. Only the molecule, M, X and X's own H vibrate, none more softly than 60 cm⁻¹. A prefactor goes with the barrier as given, and so holds the zero-point term. The rate at 1 bar is the rate once there times the chance that a molecule is there, in equilibrium with an ideal gas, and free energies have each gas at 1 bar. The film needn't last at these temperatures.", "search": "The cells have 264 such bonds. The potential searched 24 at random, and 24 more whose tops or products were their cell's lowest in a quicker look at the rest. At the random ones it found a saddle at 9, products that didn't last at 6, other bonds reacting too or instead at 6, no path at 2 and the molecule splitting at another bond first at 1. Those counts aren't DFT's. At each bond with a barrier the potential then tried eight more poses of the intact molecule, and any in which the film had moved far or settled was passed over. DFT relaxed the lowest if it looked likely to add at least 0.08 eV and a tenth to the barrier, beyond any lasting change of the film at the path's start. ", "summary_eV": {"the lowest top over the free gas": {"r²SCAN+rVV10": 0.12, "r²SCAN": 0.35, "rev-vdW-DF2": 0.27, "PBE0-D3(BJ)": 0.06}, "the barrier at the bond with the lowest top": {"r²SCAN+rVV10": 0.69, "r²SCAN": 0.66, "rev-vdW-DF2": 0.76, "PBE0-D3(BJ)": 0.58}, "the lowest energy of reaction": {"r²SCAN+rVV10": -1.85, "r²SCAN": -1.61, "rev-vdW-DF2": -1.62, "PBE0-D3(BJ)": -1.75}, "a typical top over the free gas": {"r²SCAN+rVV10": 1.6, "r²SCAN": 1.83, "rev-vdW-DF2": 1.7, "PBE0-D3(BJ)": 1.57, "note": "It's over 3 bonds. The potential found a path of this reaction's own at only 9 of 24 random bonds."}, "a typical barrier": {"r²SCAN+rVV10": 1.5, "r²SCAN": 1.49, "rev-vdW-DF2": 1.52, "PBE0-D3(BJ)": 1.47, "note": "It's over 3 bonds. The potential found a path of this reaction's own at only 9 of 24 random bonds."}, "a typical energy of reaction": {"r²SCAN+rVV10": -0.8, "r²SCAN": -0.61, "rev-vdW-DF2": -0.51, "PBE0-D3(BJ)": -0.88, "note": "It's over 3 bonds. The potential found a path of this reaction's own at only 9 of 24 random bonds."}}, "methods_agree_on": {"the sign of the lowest energy of reaction": true, "the sign of a typical energy of reaction": true, "the order of the bonds' tops": true, "the order of their energies of reaction": false}, "bonds": [{"cell": 1, "atoms_M_and_X": [13, 82], "chosen_for": "being typical", "outcome": "The path has one saddle.", "over_the_free_gas_and_the_bare_film_eV": {"before the top": {"r²SCAN+rVV10": -0.57, "r²SCAN": -0.31, "rev-vdW-DF2": -0.49, "PBE0-D3(BJ)": -0.52}, "top": {"r²SCAN+rVV10": 1.07, "r²SCAN": 1.31, "rev-vdW-DF2": 1.14, "PBE0-D3(BJ)": 1.13}, "products": {"r²SCAN+rVV10": -0.66, "r²SCAN": -0.43, "rev-vdW-DF2": -0.48, "PBE0-D3(BJ)": -0.59}}, "barrier_eV": {"r²SCAN+rVV10": 1.63, "r²SCAN": 1.62, "rev-vdW-DF2": 1.64, "PBE0-D3(BJ)": 1.65}, "r²SCAN+rVV10": {"zero-point_energies_to_add_eV": {"before the top": 0.08, "top": -0.03, "products": 0.09}, "top's_imaginary_wavenumber_with_the_rest_of_the_film_held_per_cm": 1305, "bare_film": {"M's_neighbours_Å": "H 1.45, N 1.71, C 1.92, C 1.92", "X's_neighbours_Å": "Si 1.86, Si 1.91, Si 1.92, Si 2.05", "angles_at_X_from_M_degrees": [97, 111, 119], "distances_Å": {"M–X": 1.92}, "Bader_charges": {"M": 2.8, "X": -2.66}, "gap_at_Γ_eV": {"r²SCAN+rVV10": 3.15, "PBE0-D3(BJ)": 4.64}}, "before the top": {"distances_Å": {"M–X": 1.99, "M–Y": 1.98, "Y–H": 1.03, "X–H": 2.72}, "Bader_charges": {"M": 2.89, "X": -2.65, "Y": -1.4, "H": 0.65}, "Y's_neighbours_Å": "H 0.98, H 1.03, Si 1.98", "gap_at_Γ_eV": {"r²SCAN+rVV10": 3.14, "PBE0-D3(BJ)": 4.63}}, "top": {"distances_Å": {"M–X": 2.35, "M–Y": 1.78, "Y–H": 1.23, "X–H": 1.43}, "Bader_charges": {"M": 2.9, "X": -2.52, "Y": -1.37, "H": 0.46}, "gap_at_Γ_eV": {"r²SCAN+rVV10": 3.15, "PBE0-D3(BJ)": 4.64}}, "products": {"distances_Å": {"M–X": 3.13, "M–Y": 1.6, "Y–H": 2.66, "X–H": 1.09}, "Bader_charges": {"M": 2.97, "X": -2.2, "Y": -1.52, "H": 0.12}, "Y's_neighbours_Å": "H 1.00, Si 1.60", "gap_at_Γ_eV": {"r²SCAN+rVV10": 3.12, "PBE0-D3(BJ)": 4.62}}, "atoms_about_M_at_the_top_Å": "Si(M) 0.00 0.00 0.00; H -0.20 -1.33 0.54; N -0.58 -0.22 -1.61; O(Y) 0.95 1.41 -0.53; H(H) 1.77 0.51 -0.33; C -0.81 0.85 1.47; H -0.73 0.71 -2.00; C(X) 2.20 -0.81 0.02; H 1.18 2.18 0.03; H -0.74 -2.32 -0.51; H -0.42 1.86 1.63; Si -0.12 -0.06 2.90; N 0.87 -1.43 2.58; Si 1.99 -1.98 1.49; Si 2.84 -1.21 -1.82; Si 3.46 0.20 0.98; H 1.59 -3.33 1.06; N 3.52 1.65 0.03; C 3.30 0.44 -2.73; Si 4.25 1.57 -1.56; C 4.99 -0.70 0.82", "rates": {"25 °C": {"log10_prefactor_per_s": 14.5, "log10_rate_once_there_per_s": -13.1, "log10_rate_at_1_bar_per_s": -13.2, "its_range_over_the_methods": [-16.7, -13.2], "free_energy_of_reaction_eV": -0.12}, "400 °C": {"log10_prefactor_per_s": 13.7, "log10_rate_once_there_per_s": 1.4, "log10_rate_at_1_bar_per_s": -3.0, "its_range_over_the_methods": [-4.8, -3.0], "free_energy_of_reaction_eV": 0.53}, "900 °C": {"log10_prefactor_per_s": 13.4, "log10_rate_once_there_per_s": 6.4, "log10_rate_at_1_bar_per_s": 0.5, "its_range_over_the_methods": [-0.5, 0.5], "free_energy_of_reaction_eV": 1.36}}}}, {"cell": 1, "atoms_M_and_X": [13, 97], "chosen_for": "a low top", "outcome": "The path has one saddle.", "over_the_free_gas_and_the_bare_film_eV": {"before the top": {"r²SCAN+rVV10": -0.57, "r²SCAN": -0.31, "rev-vdW-DF2": -0.49, "PBE0-D3(BJ)": -0.53}, "top": {"r²SCAN+rVV10": 0.12, "r²SCAN": 0.35, "rev-vdW-DF2": 0.27, "PBE0-D3(BJ)": 0.06}, "products": {"r²SCAN+rVV10": -1.27, "r²SCAN": -1.07, "rev-vdW-DF2": -0.99, "PBE0-D3(BJ)": -1.31}}, "barrier_eV": {"r²SCAN+rVV10": 0.69, "r²SCAN": 0.66, "rev-vdW-DF2": 0.76, "PBE0-D3(BJ)": 0.58}, "r²SCAN+rVV10": {"zero-point_energies_to_add_eV": {"before the top": 0.09, "top": 0.09, "products": 0.14}, "top's_imaginary_wavenumber_with_the_rest_of_the_film_held_per_cm": 11, "bare_film": {"M's_neighbours_Å": "H 1.45, N 1.71, C 1.92, C 1.92", "X's_neighbours_Å": "H 1.10, Si 1.85, Si 1.92, Si 1.92", "angles_at_X_from_M_degrees": [97, 112, 133], "distances_Å": {"M–X": 1.92}, "Bader_charges": {"M": 2.8, "X": -2.11}, "gap_at_Γ_eV": {"r²SCAN+rVV10": 3.15, "PBE0-D3(BJ)": 4.64}}, "before the top": {"distances_Å": {"M–X": 1.94, "M–Y": 1.98, "Y–H": 0.98, "X–H": 2.98}, "Bader_charges": {"M": 2.89, "X": -2.11, "Y": -1.4, "H": 0.64}, "Y's_neighbours_Å": "H 0.98, H 1.03, Si 1.98", "gap_at_Γ_eV": {"r²SCAN+rVV10": 3.14, "PBE0-D3(BJ)": 4.63}}, "top": {"distances_Å": {"M–X": 2.69, "M–Y": 1.67, "Y–H": 0.99, "X–H": 1.89}, "Bader_charges": {"M": 2.94, "X": -1.96, "Y": -1.48, "H": 0.64}, "other_bonds_changed": {"made": {"N–H": 1}, "parted": {"O(Y)–H": 1}}, "gap_at_Γ_eV": {"r²SCAN+rVV10": 2.72, "PBE0-D3(BJ)": 4.15}}, "products": {"distances_Å": {"M–X": 3.24, "M–Y": 1.63, "Y–H": 2.03, "X–H": 1.09}, "Bader_charges": {"M": 2.96, "X": -1.51, "Y": -1.49, "H": 0.12}, "Y's_neighbours_Å": "H 0.98, Si 1.63", "gap_at_Γ_eV": {"r²SCAN+rVV10": 2.95, "PBE0-D3(BJ)": 4.45}}, "atoms_about_M_at_the_top_Å": "Si(M) 0.00 0.00 0.00; H -0.84 -0.85 0.81; O(Y) 0.34 1.64 0.06; N -0.72 -0.09 -1.54; C 1.70 -0.86 0.18; H(H) -0.32 2.00 0.70; H -0.84 0.87 -1.87; H -1.19 -2.14 -0.28; H 1.86 1.92 0.00; C(X) -1.45 1.16 1.95; Si -0.64 0.08 3.07; H -1.14 2.12 2.38; N 2.90 1.74 0.15; N -3.85 0.36 0.56; Si -3.19 1.23 1.93; C 0.34 1.29 4.06; N 0.73 4.67 0.65; H -0.39 2.04 4.35; C -3.50 3.17 2.08", "rates": {"25 °C": {"log10_prefactor_per_s": 12.6, "log10_rate_once_there_per_s": 0.9, "log10_rate_at_1_bar_per_s": 0.7, "its_range_over_the_methods": [-2.5, 2.2], "free_energy_of_reaction_eV": -0.68}, "400 °C": {"log10_prefactor_per_s": 12.5, "log10_rate_once_there_per_s": 7.3, "log10_rate_at_1_bar_per_s": 2.9, "its_range_over_the_methods": [1.2, 3.3], "free_energy_of_reaction_eV": -0.05}, "900 °C": {"log10_prefactor_per_s": 12.5, "log10_rate_once_there_per_s": 9.5, "log10_rate_at_1_bar_per_s": 3.5, "its_range_over_the_methods": [2.6, 3.8], "free_energy_of_reaction_eV": 0.78}}}}, {"cell": 3, "atoms_M_and_X": [3, 101], "chosen_for": "being typical", "outcome": "The path has one saddle. The molecule rests on another atom than M, and the barrier includes its move from there, where it may split more easily. The products' lowest form is 0.17 eV under the path's own end.", "over_the_free_gas_and_the_bare_film_eV": {"before the top": {"r²SCAN+rVV10": 0.85, "r²SCAN": 1.1, "rev-vdW-DF2": 0.9, "PBE0-D3(BJ)": 0.86}, "top": {"r²SCAN+rVV10": 2.33, "r²SCAN": 2.56, "rev-vdW-DF2": 2.46, "PBE0-D3(BJ)": 2.3}, "products": {"r²SCAN+rVV10": -0.64, "r²SCAN": -0.44, "rev-vdW-DF2": -0.31, "PBE0-D3(BJ)": -0.69}}, "barrier_eV": {"r²SCAN+rVV10": 1.48, "r²SCAN": 1.46, "rev-vdW-DF2": 1.56, "PBE0-D3(BJ)": 1.44}, "r²SCAN+rVV10": {"zero-point_energies_to_add_eV": {"before the top": 0.12, "top": 0.0, "products": 0.17}, "top's_imaginary_wavenumber_with_the_rest_of_the_film_held_per_cm": 649, "bare_film": {"M's_neighbours_Å": "N 1.72, N 1.77, C 1.88, C 1.90", "X's_neighbours_Å": "H 1.09, H 1.10, Si 1.90, Si 1.94", "angles_at_X_from_M_degrees": [107, 110, 112], "distances_Å": {"M–X": 1.9}, "Bader_charges": {"M": 2.89, "X": -1.38}, "gap_at_Γ_eV": {"r²SCAN+rVV10": 1.75, "PBE0-D3(BJ)": 3.19}}, "before the top": {"distances_Å": {"M–X": 1.93, "M–Y": 3.11, "Y–H": 1.04, "X–H": 2.98}, "Bader_charges": {"M": 2.83, "X": -1.36, "Y": -1.42, "H": 0.65}, "Y's_neighbours_Å": "H 0.97, H 1.04, Si 1.91", "other_bonds_changed": {"made": {"Si–O(Y)": 1}}, "gap_at_Γ_eV": {"r²SCAN+rVV10": 1.53, "PBE0-D3(BJ)": 2.94}}, "top": {"distances_Å": {"M–X": 2.48, "M–Y": 1.76, "Y–H": 1.04, "X–H": 1.55}, "Bader_charges": {"M": 2.98, "X": -1.24, "Y": -1.45, "H": 0.62}, "gap_at_Γ_eV": {"r²SCAN+rVV10": 1.82, "PBE0-D3(BJ)": 3.32}}, "products": {"distances_Å": {"M–X": 3.32, "M–Y": 1.63, "Y–H": 2.02, "X–H": 1.08}, "Bader_charges": {"M": 3.06, "X": -0.72, "Y": -1.5, "H": 0.01}, "Y's_neighbours_Å": "H 0.99, Si 1.63", "gap_at_Γ_eV": {"r²SCAN+rVV10": 1.8, "PBE0-D3(BJ)": 3.3}}, "atoms_about_M_at_the_top_Å": "Si(M) 0.00 0.00 0.00; N 1.52 -0.51 0.57; O(Y) -0.57 0.91 -1.40; N -1.06 -1.13 0.85; C 0.39 1.63 0.93; H(H) -0.27 0.17 -2.06; H -2.10 0.71 0.13; H -0.25 1.87 -1.43; C(X) 0.49 -1.17 -2.12; Si 2.02 0.93 1.27; Si -0.51 -2.81 0.52; H 0.24 -2.22 -2.20; H 0.06 -0.84 -3.09; N 1.11 -3.09 -0.16; Si 2.22 -0.60 -2.41; H 1.05 -3.18 -1.17; N 1.97 1.14 -2.75; Si -3.27 1.42 -0.25; N -0.38 3.63 -1.15; N -2.93 2.06 -1.79; H -2.98 -0.58 -2.89; H -1.11 -0.13 -4.10; Si -1.94 3.44 -2.08; Si 0.86 1.71 -4.11; C -0.83 0.69 -4.77", "rates": {"25 °C": {"log10_prefactor_per_s": 14.7, "log10_rate_once_there_per_s": -10.2, "log10_rate_at_1_bar_per_s": -34.5, "its_range_over_the_methods": [-38.4, -34.0], "free_energy_of_reaction_eV": -0.02}, "400 °C": {"log10_prefactor_per_s": 13.9, "log10_rate_once_there_per_s": 2.9, "log10_rate_at_1_bar_per_s": -12.8, "its_range_over_the_methods": [-14.5, -12.6], "free_energy_of_reaction_eV": 0.64}, "900 °C": {"log10_prefactor_per_s": 13.7, "log10_rate_once_there_per_s": 7.4, "log10_rate_at_1_bar_per_s": -5.3, "its_range_over_the_methods": [-6.3, -5.1], "free_energy_of_reaction_eV": 1.49}}}}, {"cell": 3, "atoms_M_and_X": [8, 98], "chosen_for": "being typical", "outcome": "The path has one saddle. The barrier counts from another minimum of the molecule's, which lies 0.31 eV under the path's start. The products' lowest form is 0.15 eV under the path's own end.", "over_the_free_gas_and_the_bare_film_eV": {"before the top": {"r²SCAN+rVV10": -0.01, "r²SCAN": 0.21, "rev-vdW-DF2": 0.14, "PBE0-D3(BJ)": -0.05}, "top": {"r²SCAN+rVV10": 1.39, "r²SCAN": 1.6, "rev-vdW-DF2": 1.5, "PBE0-D3(BJ)": 1.28}, "products": {"r²SCAN+rVV10": -1.11, "r²SCAN": -0.96, "rev-vdW-DF2": -0.74, "PBE0-D3(BJ)": -1.37}}, "barrier_eV": {"r²SCAN+rVV10": 1.4, "r²SCAN": 1.4, "rev-vdW-DF2": 1.36, "PBE0-D3(BJ)": 1.33}, "r²SCAN+rVV10": {"zero-point_energies_to_add_eV": {"before the top": 0.12, "top": 0.09, "products": 0.16}, "top's_imaginary_wavenumber_with_the_rest_of_the_film_held_per_cm": 173, "bare_film": {"M's_neighbours_Å": "H 1.49, N 1.77, C 2.01, C 2.08", "X's_neighbours_Å": "H 1.11, Si 1.95, Si 1.97, Si 2.08", "angles_at_X_from_M_degrees": [93, 120, 138], "distances_Å": {"M–X": 2.08}, "Bader_charges": {"M": 2.66, "X": -1.91}, "gap_at_Γ_eV": {"r²SCAN+rVV10": 1.75, "PBE0-D3(BJ)": 3.19}}, "before the top": {"distances_Å": {"M–X": 2.09, "M–Y": 3.3, "Y–H": 1.0, "X–H": 4.01}, "Bader_charges": {"M": 2.64, "X": -1.89, "Y": -1.34, "H": 0.63}, "Y's_neighbours_Å": "H 0.99, H 1.00", "gap_at_Γ_eV": {"r²SCAN+rVV10": 1.89, "PBE0-D3(BJ)": 3.36}}, "top": {"distances_Å": {"M–X": 3.25, "M–Y": 1.89, "Y–H": 0.99, "X–H": 1.99}, "Bader_charges": {"M": 2.78, "X": -1.87, "Y": -1.41, "H": 0.67}, "gap_at_Γ_eV": {"r²SCAN+rVV10": 2.43, "PBE0-D3(BJ)": 3.83}}, "products": {"distances_Å": {"M–X": 3.57, "M–Y": 1.63, "Y–H": 2.39, "X–H": 1.09}, "Bader_charges": {"M": 2.93, "X": -1.46, "Y": -1.5, "H": -0.02}, "Y's_neighbours_Å": "H 1.00, Si 1.63", "other_bonds_changed": {"made": {"Si–C": 1}}, "gap_at_Γ_eV": {"r²SCAN+rVV10": 2.6, "PBE0-D3(BJ)": 4.19}}, "atoms_about_M_at_the_top_Å": "Si(M) 0.00 0.00 0.00; H 0.60 1.27 0.43; N -1.65 -0.48 0.28; O(Y) -0.33 1.06 -1.54; C 1.21 -1.15 0.98; H -0.83 1.89 -1.32; H(H) -0.80 0.62 -2.30; Si -1.86 -0.10 2.09; N -0.99 1.38 2.24; Si 2.79 -0.24 0.66; N 2.77 -0.07 -1.06; H 0.25 -0.42 -3.17; C(X) -0.47 -1.23 -2.97; H 2.19 -2.44 -2.61; Si -2.09 -0.82 -3.72; N -3.30 -1.31 -2.51; H 0.00 3.01 -3.14; N -2.12 0.95 -3.84; H -2.88 1.42 -3.35; H 1.05 1.96 -4.11; Si 0.31 -2.57 -3.91; C 0.24 2.70 -4.16; H 1.46 -0.85 -5.11; N -0.96 -3.80 -4.13; C 0.90 -1.73 -5.49", "rates": {"25 °C": {"log10_prefactor_per_s": 13.2, "log10_rate_once_there_per_s": -10.5, "log10_rate_at_1_bar_per_s": -19.9, "its_range_over_the_methods": [-23.6, -18.1], "free_energy_of_reaction_eV": -0.5}, "400 °C": {"log10_prefactor_per_s": 13.1, "log10_rate_once_there_per_s": 2.6, "log10_rate_at_1_bar_per_s": -6.3, "its_range_over_the_methods": [-7.9, -5.5], "free_energy_of_reaction_eV": 0.16}, "900 °C": {"log10_prefactor_per_s": 13.1, "log10_rate_once_there_per_s": 7.1, "log10_rate_at_1_bar_per_s": -1.6, "its_range_over_the_methods": [-2.5, -1.1], "free_energy_of_reaction_eV": 1.02}}}}, {"cell": 3, "atoms_M_and_X": [15, 100], "chosen_for": "a low top", "outcome": "The path has 2 saddles. With the rest of the film held, the reacting atoms have no unstable vibration at the top, so their softest stands in for it, and any rate is rougher.", "over_the_free_gas_and_the_bare_film_eV": {"before the top": {"r²SCAN+rVV10": -0.03, "r²SCAN": 0.18, "rev-vdW-DF2": 0.14, "PBE0-D3(BJ)": -0.09}, "top": {"r²SCAN+rVV10": 0.45, "r²SCAN": 0.67, "rev-vdW-DF2": 0.62, "PBE0-D3(BJ)": 0.43}, "products": {"r²SCAN+rVV10": -1.72, "r²SCAN": -1.51, "rev-vdW-DF2": -1.41, "PBE0-D3(BJ)": -1.72}}, "barrier_eV": {"r²SCAN+rVV10": 0.48, "r²SCAN": 0.49, "rev-vdW-DF2": 0.49, "PBE0-D3(BJ)": 0.52}, "r²SCAN+rVV10": {"zero-point_energies_to_add_eV": {"before the top": 0.1, "top": 0.06, "products": 0.15}, "each_step's_start,_saddle_and_end_over_the_path's_start,_at_the_search's_settings,_eV": [[0.0, 0.48, 0.15], [0.16, 0.41, -1.65]], "film_relaxed_lower_by_eV": 0.03, "bare_film": {"M's_neighbours_Å": "N 1.67, N 1.75, C 1.90, C 1.92", "X's_neighbours_Å": "H 1.09, Si 1.83, Si 1.91, Si 1.92", "angles_at_X_from_M_degrees": [84, 111, 113], "distances_Å": {"M–X": 1.92}, "Bader_charges": {"M": 2.89, "X": -2.12}, "gap_at_Γ_eV": {"r²SCAN+rVV10": 1.81, "PBE0-D3(BJ)": 3.26}}, "before the top": {"distances_Å": {"M–X": 1.98, "M–Y": 1.87, "Y–H": 1.05, "X–H": 2.63}, "Bader_charges": {"M": 3.0, "X": -2.12, "Y": -1.43, "H": 0.62}, "Y's_neighbours_Å": "H 1.00, H 1.05, Si 1.87", "gap_at_Γ_eV": {"r²SCAN+rVV10": 1.66, "PBE0-D3(BJ)": 3.18}}, "top": {"distances_Å": {"M–X": 2.59, "M–Y": 1.68, "Y–H": 1.02, "X–H": 2.72}, "Bader_charges": {"M": 3.0, "X": -1.99, "Y": -1.49, "H": 0.63}, "other_bonds_changed": {"made": {"N–H": 1}, "parted": {"O(Y)–H": 1}}, "gap_at_Γ_eV": {"r²SCAN+rVV10": 1.39, "PBE0-D3(BJ)": 2.81}}, "products": {"distances_Å": {"M–X": 3.3, "M–Y": 1.62, "Y–H": 2.18, "X–H": 1.08}, "Bader_charges": {"M": 3.05, "X": -1.51, "Y": -1.5, "H": 0.07}, "Y's_neighbours_Å": "H 0.99, Si 1.62", "gap_at_Γ_eV": {"r²SCAN+rVV10": 1.98, "PBE0-D3(BJ)": 3.42}}, "atoms_about_M_at_the_top_Å": "Si(M) 0.00 0.00 0.00; O(Y) -0.12 -0.86 -1.44; N -0.80 0.60 1.38; N 0.63 -1.42 0.87; C 1.16 1.42 -0.52; H(H) -0.36 -0.24 -2.21; H 2.15 0.94 -0.44; C(X) -2.50 0.29 -0.61; H -2.44 -0.79 -0.70; H -0.28 -2.26 -1.48; Si -2.42 0.89 1.07; Si -0.26 -2.86 0.77; Si 0.73 2.04 -2.24; N -0.66 1.10 -2.90; Si -2.34 1.20 -2.11; H 1.91 -1.97 -2.14; N -0.12 -3.33 -1.25; H -0.74 1.07 -3.91; N -2.70 2.87 -1.72; H -3.95 -1.32 -1.69; H -0.65 -1.23 -4.30; H -3.13 0.77 -3.30; H 1.43 0.29 -4.50", "rates": {"25 °C": {"log10_prefactor_per_s": 13.2, "log10_rate_once_there_per_s": 5.1, "log10_rate_at_1_bar_per_s": -3.9, "its_range_over_the_methods": [-7.5, -3.5], "free_energy_of_reaction_eV": -1.11}, "400 °C": {"log10_prefactor_per_s": 13.0, "log10_rate_once_there_per_s": 9.4, "log10_rate_at_1_bar_per_s": 0.4, "its_range_over_the_methods": [-1.2, 0.6], "free_energy_of_reaction_eV": -0.45}, "900 °C": {"log10_prefactor_per_s": 13.0, "log10_rate_once_there_per_s": 10.9, "log10_rate_at_1_bar_per_s": 2.0, "its_range_over_the_methods": [1.1, 2.1], "free_energy_of_reaction_eV": 0.42}}}, "doubts": ["Some of these results are doubtful; see the notes after them."], "notes_on_the_results": {"doubts": ["The path's stretches weren't all joined by saddles' own descents, so it may have a further hump."]}}, {"cell": 3, "atoms_M_and_X": [33, 100], "chosen_for": "low products", "outcome": "The path has one saddle. The barrier counts from another minimum of the molecule's, which lies 0.06 eV under the path's start.", "over_the_free_gas_and_the_bare_film_eV": {"before the top": {"r²SCAN+rVV10": -0.7, "r²SCAN": -0.48, "rev-vdW-DF2": -0.64, "PBE0-D3(BJ)": -0.64}, "top": {"r²SCAN+rVV10": 0.91, "r²SCAN": 1.15, "rev-vdW-DF2": 0.97, "PBE0-D3(BJ)": 0.99}, "products": {"r²SCAN+rVV10": -1.85, "r²SCAN": -1.61, "rev-vdW-DF2": -1.62, "PBE0-D3(BJ)": -1.75}}, "barrier_eV": {"r²SCAN+rVV10": 1.6, "r²SCAN": 1.64, "rev-vdW-DF2": 1.6, "PBE0-D3(BJ)": 1.63}, "r²SCAN+rVV10": {"zero-point_energies_to_add_eV": {"before the top": 0.08, "top": -0.02, "products": 0.15}, "top's_imaginary_wavenumber_with_the_rest_of_the_film_held_per_cm": 674, "bare_film": {"M's_neighbours_Å": "N 1.65, N 1.71, C 1.85, C 1.91", "X's_neighbours_Å": "H 1.09, Si 1.83, Si 1.91, Si 1.93", "angles_at_X_from_M_degrees": [84, 114, 122], "distances_Å": {"M–X": 1.91}, "Bader_charges": {"M": 2.94, "X": -2.09}, "gap_at_Γ_eV": {"r²SCAN+rVV10": 1.75, "PBE0-D3(BJ)": 3.19}}, "before the top": {"distances_Å": {"M–X": 1.91, "M–Y": 6.0, "Y–H": 0.97, "X–H": 5.01}, "Bader_charges": {"M": 2.94, "X": -2.09, "Y": -1.25, "H": 0.6}, "Y's_neighbours_Å": "H 0.97, H 0.98", "gap_at_Γ_eV": {"r²SCAN+rVV10": 1.74, "PBE0-D3(BJ)": 3.19}}, "top": {"distances_Å": {"M–X": 2.38, "M–Y": 1.91, "Y–H": 1.08, "X–H": 1.55}, "Bader_charges": {"M": 2.99, "X": -1.95, "Y": -1.4, "H": 0.58}, "gap_at_Γ_eV": {"r²SCAN+rVV10": 1.74, "PBE0-D3(BJ)": 3.17}}, "products": {"distances_Å": {"M–X": 3.23, "M–Y": 1.67, "Y–H": 2.12, "X–H": 1.08}, "Bader_charges": {"M": 3.09, "X": -1.42, "Y": -1.48, "H": 0.02}, "Y's_neighbours_Å": "H 0.98, Si 1.67", "gap_at_Γ_eV": {"r²SCAN+rVV10": 1.9, "PBE0-D3(BJ)": 3.3}}, "atoms_about_M_at_the_top_Å": "Si(M) 0.00 0.00 0.00; N 1.65 -0.11 0.28; N -0.62 -0.81 1.37; C -0.47 1.79 0.15; O(Y) -1.47 -0.58 -1.08; H(H) -0.67 -0.87 -1.74; C(X) 0.85 -0.89 -2.04; H -2.08 0.15 -1.43; Si 2.41 -0.69 -1.10; Si -2.36 1.53 0.49; Si -0.75 -2.53 1.35; Si 2.43 0.44 1.64; H 0.84 -1.92 -2.43; N -2.62 1.77 -1.33; Si 0.60 0.23 -3.44; N -3.46 -0.05 0.80; H -3.10 -1.64 -1.81; Si -3.65 -1.79 0.47; H -0.52 -2.65 -3.46; N -1.26 -3.06 -2.89; H -0.38 -0.28 -4.45; N -3.83 -2.06 -1.24; N 2.16 0.22 -4.25", "rates": {"25 °C": {"log10_prefactor_per_s": 13.3, "log10_rate_once_there_per_s": -13.8, "log10_rate_at_1_bar_per_s": -13.8, "its_range_over_the_methods": [-14.6, -13.8], "free_energy_of_reaction_eV": -1.24}, "400 °C": {"log10_prefactor_per_s": 12.1, "log10_rate_once_there_per_s": 0.1, "log10_rate_at_1_bar_per_s": -2.0, "its_range_over_the_methods": [-3.9, -2.0], "free_energy_of_reaction_eV": -0.58}, "900 °C": {"log10_prefactor_per_s": 11.7, "log10_rate_once_there_per_s": 4.8, "log10_rate_at_1_bar_per_s": 0.9, "its_range_over_the_methods": [-0.2, 0.9], "free_energy_of_reaction_eV": 0.27}}}}], "run_times": ["r²SCAN+rVV10 relaxation of the film alone, in VASP, 3 runs (132 atoms): 229 to 285 s each on 16 vCPUs (AMD EPYC).", "a search for the reaction's paths with the learned potential PET-MAD and D3(BJ), 3 runs (135 atoms): 8,338 to 9,025 s each on 8 vCPUs (AMD EPYC).", "r²SCAN+rVV10 search for the saddle and its two sides, in VASP, with the learned potential PET-MAD choosing the steps, 6 runs (135 atoms): 1,619 to 3,275 s each on 16 vCPUs (AMD EPYC, Intel Xeon).", "r²SCAN+rVV10 relaxation of the products, in VASP, with the learned potential PET-MAD choosing the steps, 6 runs (135 atoms): 211 to 321 s each on 16 vCPUs (AMD EPYC, Intel Xeon).", "r²SCAN+rVV10 relaxation of the film once the gas is taken out, in VASP, with the learned potential PET-MAD choosing the steps, 6 runs (132 atoms): 248 to 420 s each on 16 vCPUs (AMD EPYC, Intel Xeon).", "a search for the molecule's other poses with the learned potential PET-MAD and D3(BJ), 6 runs (135 atoms): 118 to 158 s each on 4 vCPUs (AMD EPYC, Intel Xeon).", "single points in r²SCAN+rVV10, then rev-vdW-DF2, then r²SCAN, then PBE0-D3(BJ), in VASP, 22 runs (3 to 135 atoms): 158 to 1,557 s each on 16 vCPUs (AMD EPYC, Intel Xeon).", "r²SCAN+rVV10 vibrations of the reacting atoms, by finite differences, in VASP, 24 runs (132 to 135 atoms): 752 to 4,262 s each on 16 vCPUs (AMD EPYC, Intel Xeon).", "r²SCAN+rVV10 single points with no spin, opposed spins and as a triplet, in VASP, 12 runs (135 atoms): 361 to 1,612 s each on 16 vCPUs (AMD EPYC, Intel Xeon).", "r²SCAN+rVV10 relaxation of the intact molecule, in VASP, with the learned potential PET-MAD choosing the steps, 2 runs (135 atoms): 212 to 465 s each on 16 vCPUs (AMD EPYC).", "r²SCAN+rVV10 relaxation and vibrations of the free gas, in VASP (3 atoms): 507 s on 16 vCPUs (Intel Xeon)."]}